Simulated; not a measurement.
{"formula": "Au5Sn", "space_group": "R32", "property": "Raman spectrum", "method": {"name": "harmonic modes at Γ, from force constants by perturbation theory in r²SCAN", "program": "The DFT code, with our own scripts for the modes and their symmetries", "known_error": "In our tests on 8 metals, half of 23 measured Raman lines were met within 2.1%, but three were 13 to 15% off."}, "notes": ["The lines' areas aren't calculated.", "The k-points can move a metal's low modes far: in our tests a denser mesh raised one by half in one metal, and made a large imaginary one real in another.", "The values leave out spin–orbit coupling."], "caution": "Some of these results are doubtful; see the notes after them.", "structure": {"cell": {"a": 5.133, "c": 14.511}, "sites": [["Au", "6c", 0, 0, 0.1698], ["Au", "9d", 0.6716, 0, 0], ["Sn", "3b", 0, 0, 0.5]], "relaxed_in": "r²SCAN", "starting_structure": "a measured one from the Crystallography Open Database"}, "values": {"lines_allowed_by_symmetry": 7, "strongest_line_cm-1": null, "strongest_line_percent_of_area": null, "strongest_line_efficiency_1e-9_per_cm_per_sr": null, "total_efficiency_1e-9_per_cm_per_sr": null, "lines": [{"frequency_cm-1": 34, "symmetry": "E", "kinetic_energy_and_motion": "Au 99%"}, {"frequency_cm-1": 54, "symmetry": "E", "kinetic_energy_and_motion": "Au 85%, Sn 15%"}, {"frequency_cm-1": 54, "symmetry": "A1", "kinetic_energy_and_motion": "Au 100%"}, {"frequency_cm-1": 80, "symmetry": "E", "kinetic_energy_and_motion": "Au 91%"}, {"frequency_cm-1": 95, "symmetry": "E", "kinetic_energy_and_motion": "Au 71%, Sn 29%"}, {"frequency_cm-1": 106, "symmetry": "A1", "kinetic_energy_and_motion": "Au 100%"}, {"frequency_cm-1": 107, "symmetry": "E", "kinetic_energy_and_motion": "Au 65%, Sn 35%"}], "optical_modes_by_where_symmetry_allows_them": {"Raman": "2A1", "infrared": "3A2", "Raman and infrared": "5E"}}, "ground_state": {"method": "r²SCAN", "program": "dft", "energy_above_hull_meV_per_atom": 36, "magnetic_order": "none"}, "notes_on_the_results": {"notes": ["In r²SCAN the crystal has no gap, so any laser would be in resonance.", "A separate calculation of its harmonic spectrum, by frozen waves, found no imaginary mode at its own wavevectors."]}, "run_times": {"this_property": ["r²SCAN DFPT Γ-point phonons with their ground state (6 atoms, 800 k-points): 15 min on 16 vCPUs (Intel Xeon)."]}}